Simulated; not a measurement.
{"formula": "Y2Pt4GaAl", "space_group": "P-3m1", "property": "plasma frequency and Fermi velocity", "method": {"name": "r²SCAN", "program": "The DFT code and BoltzTraP2 26.3.1", "known_error": "In our tests on 28 metals, its plasma frequencies missed the measured ones by 13% in the median and were mostly too high, most of all in the magnets Fe and FeSn, at 1.7 and 2.6 times the measured."}, "notes": ["BoltzTraP2 interpolated the bands from 1103 irreducible k-points. The sums over the Fermi surface are at 300 K, without spin–orbit coupling. The plasma frequency is Drude's, unscreened. All electrons are taken to have one mean free path λ, which isn't calculated. Correlations that make electrons heavier are left out."], "values": {"plasma_frequency_eV": 4.87, "rms_fermi_velocity_1e5_m_per_s": 5.91, "resistivity_times_mean_free_path_1e-16_ohm_m2": 13.6, "lowest_plasma_frequency_eV": 4.08, "highest_plasma_frequency_eV": 5.23, "resistivity_times_mean_free_path_along_best_axis_1e-16_ohm_m2": 12.5, "resistivity_times_mean_free_path_along_worst_axis_1e-16_ohm_m2": 16.7}, "structure": {"cell": {"a": 4.329, "c": 9.188}, "sites": [["Y", "2d", "1/3", "2/3", 0.2492], ["Pt", "2d", "1/3", "2/3", 0.5818], ["Pt", "2d", "1/3", "2/3", 0.9168], ["Ga", "1a", 0, 0, 0], ["Al", "1b", 0, 0, 0.5]], "relaxed_in": "r²SCAN", "starting_structure": "a calculated one from the Open Quantum Materials Database"}, "ground_state": {"method": "r²SCAN", "program": "dft", "energy_above_hull_meV_per_atom": 30, "magnetic_order": "none"}, "notes_on_the_results": {"notes": ["The plasma frequency is 5.23 eV in the ab plane and 4.08 along c, with a root mean square of 4.87. On their own k-mesh, these sums have 0.48 states per eV and atom at the Fermi level.", "The resistivity times λ is 12.5 × 10⁻¹⁶ Ω m² in the ab plane and 16.7 along c, with a harmonic mean of 13.6."]}, "run_times": {"this_property": ["r²SCAN single point with band energies (8 atoms, 405 k-points, bands at 68 k-points): 16 s on 4 vCPUs (AMD EPYC).", "r²SCAN single point with band energies, 6 runs (8 atoms, 405 k-points): from 9 s (bands at 320 k-points) to 18 s (bands at 1,103 k-points) on 16 vCPUs (AMD EPYC), summing to 77 s.", "BoltzTraP2, band interpolation and Boltzmann transport, 4 runs (8 atoms, 5 bands): from 10 s (68 irreducible k-points) to 17 s (1,103 irreducible k-points) on 4 vCPUs (AMD EPYC), summing to 49 s.", "Together these used 25 vCPU-minutes."]}}